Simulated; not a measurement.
{"formula": "CaWO4", "space_group": "I4_1/a", "property": "relaxed structure and ground state", "method": {"name": "BEEF-vdW", "program": "VASP 6.6.1", "in_general": "The crystal is relaxed with density functional theory in VASP, a plane-wave PAW code, using BEEF-vdW, a nonlocal van der Waals functional that was trained on molecules, solids and surfaces, with spin. DFT starts from a learned potential's guess (PET-MAD or PET-OMat) where that lies near the starting structure, and from the starting structure too where the guess goes far. A few collinear magnetic orders are tried wherever a moment survives, and the relaxation keeps the starting symmetry unless such an order lowers it. All this is at 0 K, for perfectly ordered crystals, without zero-point energy, spin–orbit coupling or a Hubbard U. VASP gives the energies, forces and stresses, and our own optimiser moves the atoms and the cell, with the stress corrected for the finite cutoff."}, "structure": {"origin_choice": 2, "cell": {"a": 5.331, "c": 11.627}, "sites": [["Ca", "4a", 0, 0.25, 0.125], ["W", "4b", 0, 0.25, 0.625], ["O", "16f", 0.1467, 0.0074, 0.7093]], "relaxed_in": "BEEF-vdW", "starting_structure": "a measured one from the Crystallography Open Database", "before_relaxation": {"space_group": "I4_1/a", "origin_choice": 2, "cell": {"a": 5.243, "c": 11.374}, "sites": [["Ca", "4a", 0, 0.25, 0.125], ["W", "4b", 0, 0.25, 0.625], ["O", "16f", 0.1488, 0.0038, 0.7159]]}}, "values": {"volume_Å3_per_atom": 13.77, "density_g_per_cm3": 5.79, "formation_energy_eV_per_atom": -2.712, "band_gap_eV": 4.17, "least_direct_gap_eV": 4.17, "magnetic_order": "none"}, "measured": ["Measured at an unlisted temperature: a = 5.243 Å and c = 11.374 Å (Hazen et al., Journal of Physics and Chemistry of Solids, 1985; COD 9009627). The relaxed volume is 5.7% larger. In the measured cell, the relaxed fractional coordinates put every atom within 0.08 Å of its measured place."], "notes_on_the_results": {"notes": ["Relaxed CaWO₄: space group I4_1/a, 12 atoms in the primitive cell, 13.77 Å³ per atom, 5.79 g/cm³", "Neighbours: Ca has 8 O (4 at 2.49 and 4 at 2.53 Å) [CaO₈ triangular dodecahedron]. W has 4 O at 1.80 Å [WO₄ tetrahedron, angles 107 to 114°]. O has 1 W at 1.80 Å and 2 Ca at 2.49 and 2.53 Å. The shortest Ca–W distance is 3.77 Å, Ca–Ca 3.94 Å and W–W 3.94 Å.", "Formation energy: −2.712 eV per atom, from fcc Ca (space group Fm-3m), bcc W (space group Im-3m) and O₂ molecules.", "Magnetism: no moments survive from a start with parallel spins.", "Band gap (BEEF-vdW): 4.17 eV, direct, at Γ."]}, "run_times": {"this_calculation": ["VASP, BEEF-vdW single point, 2 runs (12 atoms): 62 s (32 k-points, spin-polarised, light settings) and 2.8 min (128 k-points) on 16 vCPUs (AMD EPYC).", "The learned potential PET-OMat, finite-difference Hessian to precondition DFT's relaxation (12 atoms): 10 s on 4 vCPUs (AMD EPYC).", "VASP, BEEF-vdW relaxation (12 atoms, 32 k-points, 3 steps): 3.2 min on 16 vCPUs (AMD EPYC).", "VASP, BEEF-vdW single point with band energies (12 atoms, 75 k-points, bands at 83 k-points): 87 s on 16 vCPUs (AMD EPYC).", "Together these used 2.3 vCPU-hours."]}}